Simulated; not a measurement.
{"formula": "Sr2CaCu6(BO3)6", "space_group": "C2", "property": "magnetic ground state among collinear orders", "method": {"name": "r²SCAN+U (U = 3 eV on Cu)", "program": "dft", "known_error": "It can choose the wrong order, or give one to a crystal that really has none, and on three antiferromagnets of divalent Cu in our tests, r²SCAN with a U made the strongest coupling 1.3 to 1.9 times the measured one. Its competing phases and elements may have used any of our builds. Put on one zero, their energies agreed within 0.13 meV per atom in nine of ten, but about one magnetic run in fifty ended in another state."}, "notes": ["The moments are spins alone, and a site's is that within a sphere whose radius is about 0.4 of its atom's shortest bond.", "A label such as Cu1 counts that element's sites, in the structure's order.", "In our tests on ten oxides and oxychlorides of divalent Cu, the gap in r²SCAN with a U missed measured ones by 0.4 eV on average, and was from 1.0 too narrow to 0.4 too wide."], "caution": "Some of these results are doubtful; see the notes after them.", "structure": {"cell": {"a": 11.128, "b": 8.953, "c": 15.888, "beta": 91.87}, "sites": [["Sr", "2a", 0, 0.0007, 0], ["Sr", "2b", 0, 0.5002, 0.5], ["Sr", "4c", 0.1694, -0.0001, 0.8304], ["Ca", "4c", 0.1659, 0.5006, 0.3352], ["Cu", "4c", 0.0088, 0.1135, 0.6069], ["Cu", "4c", 0.0236, 0.3866, 0.8597], ["Cu", "4c", 0.147, 0.8862, 0.4696], ["Cu", "4c", 0.1605, 0.6137, 0.7231], ["Cu", "4c", 0.1751, 0.6151, 0.9402], ["Cu", "4c", 0.1836, 0.8852, 0.202], ["B", "4c", 0.0467, 0.7047, 0.1591], ["B", "4c", 0.0553, 0.7934, 0.6472], ["B", "4c", 0.1136, 0.2932, 0.6828], ["B", "4c", 0.1145, 0.2071, 0.184], ["B", "4c", 0.2161, 0.2064, 0.4868], ["B", "4c", 0.2234, 0.2954, 0.9806], ["O", "4c", 0.0008, 0.8989, 0.4018], ["O", "4c", 0.0099, 0.1743, 0.1388], ["O", "4c", 0.0174, 0.3268, 0.6293], ["O", "4c", 0.0231, 0.6442, 0.6452], ["O", "4c", 0.0385, 0.6007, 0.8622], ["O", "4c", 0.0327, 0.8541, 0.1397], ["O", "4c", 0.1288, 0.3564, 0.204], ["O", "4c", 0.1316, 0.1008, 0.4669], ["O", "4c", 0.1461, 0.1442, 0.6848], ["O", "4c", 0.152, 0.8268, 0.7003], ["O", "4c", 0.1512, 0.6707, 0.2039], ["O", "4c", 0.1688, 0.4005, 0.9303], ["O", "4c", 0.1687, 0.3987, 0.7325], ["O", "4c", 0.1795, 0.6728, 0.468], ["O", "4c", 0.1856, 0.8287, 0.9615], ["O", "4c", 0.1986, 0.1007, 0.2035], ["O", "4c", 0.1956, 0.1456, 0.9755], ["O", "4c", 0.2019, 0.3557, 0.4665]], "relaxed_in": "r²SCAN+U (U = 3 eV on Cu)", "starting_structure": "a calculated one from the Materials Project"}, "values": {"magnetic_order": "ferrimagnetic", "kind_of_order_is_decided_in_this_method": true, "net_moment_μB_per_formula_unit": 0.0, "site_moments_μB": {"Cu1": 0.68, "Cu2": -0.68, "Cu3": -0.68, "Cu4": 0.68, "Cu5": 0.68, "Cu6": -0.68, "O2": -0.07, "O3": 0.07, "O4": 0.08, "O6": -0.08, "O7": -0.08, "O9": 0.08, "O10": 0.07, "O11": -0.07, "O14": -0.07, "O15": 0.07, "O17": 0.08, "O18": -0.08}, "list_of_orders": [{"order": "spins opposed in none of the Cu4–Cu6 pairs at 2.89 Å, none of the Cu1–Cu3 pairs at 2.90 Å, none of the Cu2–Cu5 pairs at 2.90 Å, all of the Cu2–Cu4 pairs at 3.37 Å, all of the Cu5–Cu5 pairs at 4.39 Å and none of the Cu1–Cu2 pairs at 4.71 Å", "energy_meV_per_magnetic_atom": -10.2}, {"order": "spins opposed in none of the Cu4–Cu6 pairs at 2.89 Å, none of the Cu1–Cu3 pairs at 2.90 Å, none of the Cu2–Cu5 pairs at 2.90 Å, none of the Cu2–Cu4 pairs at 3.37 Å, none of the Cu5–Cu5 pairs at 4.39 Å and all of the Cu1–Cu2 pairs at 4.71 Å", "energy_meV_per_magnetic_atom": -10.0}, {"order": "spins opposed in none of the Cu4–Cu6 pairs at 2.89 Å, none of the Cu1–Cu3 pairs at 2.90 Å, all of the Cu2–Cu5 pairs at 2.90 Å, all of the Cu2–Cu4 pairs at 3.37 Å, all of the Cu5–Cu5 pairs at 4.39 Å and none of the Cu1–Cu2 pairs at 4.71 Å", "energy_meV_per_magnetic_atom": -9.9}, {"order": "spins opposed in all of the Cu4–Cu6 pairs at 2.89 Å, none of the Cu1–Cu3 pairs at 2.90 Å, none of the Cu2–Cu5 pairs at 2.90 Å, none of the Cu2–Cu4 pairs at 3.37 Å, all of the Cu5–Cu5 pairs at 4.39 Å and all of the Cu1–Cu2 pairs at 4.71 Å", "energy_meV_per_magnetic_atom": -9.7}, {"order": "the ground state's order (spins opposed in all of the Cu4–Cu6 pairs at 2.89 Å, all of the Cu1–Cu3 pairs at 2.90 Å, all of the Cu2–Cu5 pairs at 2.90 Å, all of the Cu2–Cu4 pairs at 3.37 Å, none of the Cu5–Cu5 pairs at 4.39 Å and all of the Cu1–Cu2 pairs at 4.71 Å)", "energy_meV_per_magnetic_atom": -9.4}, {"order": "parallel spins", "energy_meV_per_magnetic_atom": 0}]}, "ground_state": {"method": "r²SCAN+U", "program": "dft", "energy_above_hull_meV_per_atom": 32}, "notes_on_the_results": {"notes": ["By their coarse meshes of k-points, the list's energies can be several meV off.", "Its opposed Cu moments are equal, as in an antiferromagnet, and it counts as ferrimagnetic only because no symmetry relates their sites. Spins are opposed in all of the Cu4–Cu6 pairs at 2.91 Å and in all of the Cu1–Cu3 pairs at 2.91 Å.", "This is the lowest state found from 61 collinear starts. The list's distances and energies, per Cu, are from rougher runs with fewer k-points, on the structure relaxed from parallel spins. With the two compared states relaxed and with the full k-points, this state lies 10.0 meV per Cu below parallel spins. The order that is lowest in the list has no final run to set against this one, so the pattern of the opposed spins is in doubt. The list leaves out further states, from −9.9 up.", "The electrons with a U may settle in several states, and this is the lowest that a search found in this cell."]}}